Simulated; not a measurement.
{"formula": "Cu2CoSnS4", "space_group": "I-42m", "property": "relaxed structure and ground state", "method": {"name": "PBEsol", "program": "VASP 6.6.1", "in_general": "The crystal is relaxed with density functional theory in VASP, a plane-wave PAW code, using PBEsol, a GGA functional, with spin. DFT starts from a learned potential's guess (PET-MAD or PET-OMat) where that lies near the starting structure, and from the starting structure too where the guess goes far. A few collinear magnetic orders are tried wherever a moment survives, and the relaxation keeps the starting symmetry unless such an order lowers it. All this is at 0 K, for perfectly ordered crystals, without zero-point energy, spin–orbit coupling, a Hubbard U or long-range dispersion forces. VASP gives the energies, forces and stresses, and our own optimiser moves the atoms and the cell, with the stress corrected for the finite cutoff.", "caveats": ["The ground state's runs didn't search the filling of the open d or f shell, so a state of lower energy, perhaps with a gap, may have been missed."]}, "caution": "Some of these results are doubtful; see the notes after them.", "values": {"volume_Å3_per_atom": 18.61, "density_g_per_cm3": 4.83, "formation_energy_eV_per_atom": -0.334, "band_gap_eV": 0.0, "magnetic_order": "antiferromagnetic", "net_spin_moment_μB_per_formula_unit": 0.0, "largest_atomic_spin_moment_μB": 1.76}, "structure": {"cell": {"a": 5.327, "c": 10.494}, "sites": [["Cu", "4d", 0, 0.5, 0.25], ["Co", "2a", 0, 0, 0], ["Sn", "2b", 0, 0, 0.5], ["S", "8i", 0.2278, 0.2278, 0.1318]], "relaxed_in": "PBEsol", "starting_structure": "a measured one from the Crystallography Open Database", "before_relaxation": {"space_group": "I-42m", "cell": {"a": 5.396, "c": 10.789}, "sites": [["Cu", "4d", 0, 0.5, 0.25], ["Co", "2a", 0, 0, 0], ["Sn", "2b", 0, 0, 0.5], ["S", "8i", 0.2421, 0.2421, 0.1332]]}}, "measured": ["Measured at an unlisted temperature: a = 5.396 Å and c = 10.789 Å (Gulay et al., Journal of Alloys and Compounds 377, 306, 2004; COD 1533607). The relaxed volume is 5.2% smaller. In the measured cell, the relaxed fractional coordinates put every atom within 0.11 Å of its measured place."], "notes_on_the_results": {"notes": ["Relaxed Cu₂CoSnS₄: space group I-42m, 8 atoms in the primitive cell, 18.61 Å³ per atom, 4.83 g/cm³", "Neighbours: Cu has 4 S at 2.26 Å [CuS₄ tetrahedron]. Co has 4 S at 2.20 Å [CoS₄ tetrahedron, angles 102 to 113°]. Sn has 4 S at 2.47 Å [SnS₄ tetrahedron]. S has 1 Co at 2.20 Å, 2 Cu at 2.26 Å and 1 Sn at 2.47 Å. The shortest Cu–Co distance is 3.74 Å, Cu–Sn 3.74 Å, Cu–Cu 3.77 Å and Co–Sn 3.77 Å.", "Formation energy: −0.334 eV per atom, from fcc Cu (space group Fm-3m), ferromagnetic hcp Co (space group P6_3/mmc), white Sn (space group I4_1/amd; PBEsol puts this form 30 meV per atom lower than grey Sn) and orthorhombic S₈ (space group Fddd).", "Magnetism: antiferromagnetic, with no net moment. Spins are opposed in half of the Co–Co pairs at 5.33 Å and in half at 6.46 Å. The spins form alternating (101) layers, 4.7 Å apart. The moments within atomic spheres, whose radii are about 0.4 of each atom's shortest bond and so grow with it, are Cu ±0.04, Co ±1.76, S ±0.05 μB.", "This is the lowest state found from seven collinear starts. On the structure relaxed from parallel spins, rougher runs with fewer k-points give the states these energies in meV per Co, by the share of Co–Co pairs that are opposed: this order (half at 5.34 Å and half at 6.46 Å), −68; none at 5.34 Å and all at 6.46 Å, −60; all at 5.34 Å and half at 6.46 Å, −41; parallel, 0. With each relaxed and with the full k-points, this state lies 70 meV per Co below parallel spins. The list leaves out the state without moments, which lies at +277.", "By our own fit to the orders' energies, the couplings compete. So a non-collinear order, which this search leaves out, is likely to be lower.", "This order strains the crystal by up to 0.2% and shifts atoms by up to 0.02 Å, which is averaged out in the structure above.", "Band gap (PBEsol): none, as the valence and conduction bands overlap, by at least 0.03 eV. The density of states at the Fermi level, averaged over about 0.1 eV, is 0.12 per eV per atom."]}, "run_times": {"this_calculation": ["VASP, PBEsol single point, 9 runs (8 atoms): from 21 s (147 k-points, light settings) to 79 s (392 k-points, spin-polarised) on 16 vCPUs, summing to 7.1 min.", "VASP, PBEsol single point, 6 runs (16 atoms, spin-polarised): from 84 s (72 k-points, light settings) to 7.3 min (256 k-points) on 32 vCPUs, summing to 21 min.", "The learned potential PET-OMat, finite-difference Hessian to precondition DFT's relaxation, 6 runs: from 10 s to 13 s (both of those: 8 atoms) on 4 vCPUs (AMD EPYC), summing to 67 s.", "VASP, PBEsol relaxation, 4 runs (8 atoms, 4 steps): from 1.9 min (147 k-points) to 19 min (360 k-points, spin-polarised) on 16 vCPUs, summing to 28 min.", "VASP, PBEsol relaxation, 2 runs (16 atoms, spin-polarised, 4 steps): 3.9 min (64 k-points) and 7.1 min (81 k-points) on 32 vCPUs.", "VASP, PBEsol single point with band energies (16 atoms, 256 k-points, bands at 211 k-points, spin-polarised): 15 min on 32 vCPUs (Intel Xeon).", "Together these used 35 vCPU-hours."]}}